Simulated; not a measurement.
{"formula": "Sr2NiAgAs2", "space_group": "P-6m2", "property": "a calculation that gave no result", "of": {"calculation": "the spins' linear response", "settings": {"transition": "Curie", "functional": "r2SCAN"}}, "method": {"name": "the spins' linear response, for the crystal as relaxed in r²SCAN", "program": "dft"}, "caution": "The crystal's structure or ground state is in some doubt; see the notes after the results.", "structure": {"cell": {"a": 4.303, "c": 8.752}, "sites": [["Sr", "2g", 0, 0, 0.2401], ["Ni", "1c", "1/3", "2/3", 0], ["Ag", "1f", "2/3", "1/3", 0.5], ["As", "1d", "1/3", "2/3", 0.5], ["As", "1e", "2/3", "1/3", 0]], "relaxed_in": "r²SCAN", "starting_structure": "a calculated one from the Open Quantum Materials Database"}, "ground_state": {"method": "r²SCAN", "program": "dft", "energy_above_hull_meV_per_atom": 68, "magnetic_order": "ferromagnetic", "kind_of_order_is_decided_in_this_method": false}, "notes_on_the_results": {"notes": ["The calculation in r²SCAN gave no ordering temperature. On the response's finer mesh some of its spins lose over half of their moment, which makes it another magnetic state, so there are no values.", "The remaining notes are on the crystal's structure and ground state.", "The magnetic order is undecided, since the lowest states are too close to rank with confidence. DFT often gives a metal weak moments that the real one lacks, so this one's may not be real."]}, "run_times": {"this_calculation": ["r²SCAN single point (6 atoms, 147 k-points, spin-polarised, light settings): 10 s on 4 vCPUs (AMD EPYC).", "r²SCAN single point with exchange couplings (6 atoms, 864 k-points, spin-polarised): 3.8 min on 16 vCPUs (AMD EPYC).", "Together these used 62 vCPU-minutes."]}}